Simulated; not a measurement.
{"formula": "K4CrO4", "space_group": "P-1", "property": "orbital make-up of the electronic states", "method": {"name": "r²SCAN+U (U = 1 eV on Cr), with Löwdin's projections of the states", "program": "our DFT code", "known_error": "In our tests on eleven compounds of Cr to Ni, VASP's U, which acts on other orbitals than our DFT code's, gave the d states 1 to 9 points more of the valence edge, in one made the lowest empty state another band's, and moved the d states' centre up by up to 0.4 eV and the anion's p down by up to 0.6 in the five where those were compared, while another choice of orbitals often changes a share by 10 to 60% of itself."}, "notes": ["Our DFT code projects the states on free atoms' orbitals, made orthogonal by Löwdin's method, and our own script averages over energy, so counts and shares are approximate.", "A shell's centre is the mean energy of the middle 80% of its filled states, over all its element's atoms, and its marks are the means around their 10% and 90% points. Its count includes its share of the bonds, so a formally empty shell has one too.", "What a shell has below the lowest energy that is counted, as in the 2s bands of N, O and F, is left out, so its count can be short.", "Energies are from the valence-band top, and states are counted down to −12 eV, or −17 for K 3p. A shell may have gaps between its marks, so its centre is a mean and needn't be a level. Weight in a distant band can pull a mark far out, and the centre too.", "The U lowers the filled states of the shell that it acts on and raises the empty ones, so these figures depend on its size.", "The shares of the highest filled and the lowest empty state are means over any states that are degenerate with them. Those within 0.3 eV can differ, since a flatter band nearby can outweigh that state.", "The remaining notes are on the crystal's structure and ground state.", "In our tests on oxides, the gap in r²SCAN with a U missed measured ones by 0.5 eV on average, and was about as often too wide as too narrow.", "r²SCAN+U can choose the wrong magnetic order, or give one to a crystal that really has none."], "caution": "Some of these results are doubtful; see the notes after them.", "values": {"filled_shells": {"K 3p": {"electrons_per_atom": 5.9, "centre_eV": -14.41, "lower_mark_eV": -14.8, "upper_mark_eV": -14.1}, "Cr 3d": {"electrons_per_atom": 4.0, "centre_eV": -3.57, "lower_mark_eV": -4.9, "upper_mark_eV": -0.1}, "O 2p": {"electrons_per_atom": 5.1, "centre_eV": -3.33, "lower_mark_eV": -4.4, "upper_mark_eV": -2.0}}, "shares_within_0.3_eV_of_the_valence_band_top_percent": {"Cr 3d": 47, "O 2p": 45, "the rest": 8}, "shares_within_0.3_eV_of_the_conduction_band_bottom_percent": {"Cr 3d": 19, "O 2p": 5, "the rest": 75}, "shares_of_the_highest_filled_state_percent": {"O 2p": 48, "Cr 3d": 46, "the rest": 6}, "shares_of_the_lowest_empty_state_percent": {"O 2p": 2, "Cr 3d": 2, "the rest": 96}, "other_spins_edge_below_the_valence_band_top_eV": 2.08, "other_spins_edge_above_the_conduction_band_bottom_eV": 0.05, "top_and_bottom_have_opposite_spins": false}, "structure": {"cell": {"a": 6.324, "b": 6.435, "c": 9.236, "alpha": 72.75, "beta": 80.39, "gamma": 67}, "sites": [["K", "2i", 0.2189, 0.4629, 0.1249], ["K", "2i", 0.2449, 0.9247, 0.3472], ["K", "2i", 0.2512, 0.2719, 0.5397], ["K", "2i", 0.2789, 0.0038, 0.9418], ["Cr", "2i", 0.2649, 0.6562, 0.747], ["O", "2i", 0.0459, 0.7898, 0.8772], ["O", "2i", 0.1061, 0.6736, 0.5989], ["O", "2i", 0.4341, 0.3628, 0.8378], ["O", "2i", 0.4418, 0.8292, 0.6864]], "relaxed_in": "r²SCAN+U (U = 1 eV on Cr)", "starting_structure": "a calculated one from the Materials Project"}, "ground_state": {"method": "r²SCAN+U", "program": "our DFT code", "energy_above_hull_meV_per_atom": 0, "magnetic_order": "ferromagnetic", "kind_of_order_is_decided_in_this_method": false}, "notes_on_the_results": {"notes": ["The highest energy at which K 3p holds most of the states is −14.03 eV, and the next band begins 8.95 eV above that.", "The rest of the states lies in shells that aren't named, such as most elements' outer s, or in no orbital, as between the atoms. At the conduction-band bottom it is so large that the named shells are a poor description. Most metals' empty p shells aren't projected on, so their neighbours' counts and shares take in part of that weight.", "The remaining notes are on the crystal's structure and ground state.", "The magnetic order is undecided, since the lowest states are too close to rank with confidence.", "The electrons with a U may settle in several states, and this is the lowest that a search found in this cell."]}, "run_times": {"this_property": ["Our DFT code, r²SCAN+U single point with density of states (18 atoms, 75 k-points, 700-point k-mesh for the density of states, spin-polarised): 5.9 min on 16 vCPUs (Intel Xeon)."]}}